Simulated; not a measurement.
{"formula": "GaAlO3", "space_group": "Pna2_1", "property": "elastic stiffness", "method": {"name": "r²SCAN, from the stresses under strains of about 1% with the atoms relaxed, at 0 K", "program": "dft", "known_error": "In our tests of r²SCAN on semiconductors and insulators without moments, the bulk modulus was typically 6% from the measured one (167 crystals), and the shear modulus 4%, mostly too high (57)."}, "notes": ["The constants are the independent ones, in Voigt's notation, with x along a and y in the plane of a and b.", "The first three moduli are a polycrystal's, as Hill's means of Reuss's and Voigt's bounds, and they give the sound speeds and the Debye temperature. The hydrostatic bulk modulus is a single crystal's, in the limit of zero pressure. The minimum conductivity is Cahill's estimate of what vibrations alone would carry in the same solid fully disordered, at high temperature, and isn't the crystal's.", "An elastically stable crystal can still have unstable vibrations.", "The remaining notes are on the crystal's structure and ground state.", "The gap in r²SCAN is typically 20 to 30% too narrow, by our tests."], "values": {"bulk_modulus_GPa": 210, "shear_modulus_GPa": 98.3, "young_modulus_GPa": 255, "poisson_ratio": 0.3, "elastically_stable": true, "elastic_constants_GPa": {"C11": 395, "C12": 167, "C13": 134, "C22": 323, "C23": 130, "C33": 328, "C44": 95.4, "C55": 78.9, "C66": 118}, "density_g_per_cm3": 5.04, "hydrostatic_bulk_modulus_GPa": 209, "bulk_modulus_bounds_GPa": [209, 212], "shear_modulus_bounds_GPa": [97.1, 99.5], "universal_anisotropy_index": 0.14, "bulk_over_shear_modulus": 2.14, "young_moduli_along_x_y_z_GPa": [293, 234, 261], "linear_compressibilities_along_x_y_z_per_TPa": [1.16, 1.74, 1.89], "longitudinal_sound_speed_km_per_s": 8.23, "transverse_sound_speed_km_per_s": 4.42, "mean_sound_speed_km_per_s": 4.93, "debye_temperature_K": 692, "minimum_lattice_thermal_conductivity_W_per_m_K": 2.1}, "structure": {"cell": {"a": 4.94, "b": 8.513, "c": 9.063}, "sites": [["Ga", "4a", 0.1811, 0.1495, 0], ["Ga", "4a", 0.1848, 0.8421, 0.1862], ["Al", "4a", 0.1787, 0.4659, 0.2016], ["Al", "4a", 0.1888, 0.1576, 0.4093], ["O", "4a", 0.0175, 0.6793, 0.0592], ["O", "4a", 0.0301, 0.3359, 0.0597], ["O", "4a", 0.0372, 0.0126, 0.5605], ["O", "4a", 0.1491, 0.8308, 0.8223], ["O", "4a", 0.1511, 0.5073, 0.7909], ["O", "4a", 0.1685, 0.155, 0.7954]], "relaxed_in": "r²SCAN", "starting_structure": "a calculated one from the Materials Project"}, "ground_state": {"method": "r²SCAN", "program": "dft", "energy_above_hull_meV_per_atom": 30, "magnetic_order": "none"}, "run_times": {"this_property": ["r²SCAN relaxation in a fixed cell for the elastic constants, 7 runs (40 atoms, 54 k-points): from 31 s (3 steps) to 63 s (6 steps) on 16 vCPUs (AMD EPYC), summing to 6.0 min."]}}